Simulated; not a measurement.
{"formula": "HfTaCu2Ge4", "space_group": "P4mm", "property": "optical response and colour of a metal", "method": {"name": "r²SCAN", "program": "dft", "known_error": "In our tests on 21 metals, its reflectance near 633 nm missed the measured one by 4 percentage points in the median, but by 19 to 28 in copper, TiN and AuAl₂, and in an earlier test by 38 in VN."}, "notes": ["The spectrum is that of independent particles, without local fields or spin–orbit coupling. The free electrons' damping isn't calculated, but taken as 0.1 eV. The transitions between bands are smeared by 0.1 eV, and their lifetimes, which would smooth peaks and dips, are left out.", "A reflectance is a flat surface's at normal incidence, and the colour is that of its mirror reflection in daylight. They and ε are means over polarisations. The film is free-standing and has that mean ε, and the sunlight is AM1.5G. The sphere is far smaller than the wavelength, and a value for a range is a mean over photon energy.", "r²SCAN puts the filled d bands of Cu too high, so any transitions from them begin too low, in a true metal by some tenths of an eV.", "The lowest plasmon is taken as the first energy at which ε₁ rises through zero with an ε₂ under 2, or under 5 if that zero is sharp. The strongest peak of energy loss can lie far higher. Over 8 eV ε₁ often grazes zero, so the plasmon can be many eV wide, and another zero could have counted. Its energy hasn't been tested against measurement."], "values": {"unscreened_plasma_energy_of_free_electrons_eV": 3.48, "least_unscreened_plasma_energy_over_polarisations_eV": 1.89, "polarisation_of_plasmon_and_onset": "across c", "lowest_plasmon_eV": 18.76, "interband_onset_eV": null, "reflectance_percent": {"450 nm": 52, "550 nm": 56, "633 nm": 59, "650 nm": 59}, "permittivity_at_633_nm": {"ε1": 2.2, "ε2": 29}, "interband_ε2": {"0.5 eV": 20, "0.75 eV": 26, "1 eV": 33, "1.25 eV": 37, "1.5 eV": 37, "2 eV": 28, "3 eV": 18, "5 eV": 13}, "colour_CIELAB": {"L*": 80, "a*": 0, "b*": 4, "C*": 4}, "sunlight_absorbed_by_an_opaque_piece_percent": 43, "daylight_through_a_10_nm_film_percent": 17, "width_of_hyperbolic_range_eV": 0.09, "absorption_of_a_small_sphere_in_water_um2_per_um3": {"400 to 700 nm": 11, "700 to 1350 nm": 3.2}, "mean_interband_ε2_from_800_to_2500_nm": 32}, "structure": {"cell": {"a": 3.705, "c": 9.067}, "sites": [["Hf", "1a", 0, 0, 0], ["Ta", "1b", 0.5, 0.5, 0.4637], ["Cu", "2c", 0.5, 0, 0.7299], ["Ge", "1a", 0, 0, 0.5522], ["Ge", "1b", 0.5, 0.5, 0.9095], ["Ge", "2c", 0.5, 0, 0.2383]], "relaxed_in": "r²SCAN", "starting_structure": "a calculated one from the Open Quantum Materials Database"}, "ground_state": {"method": "r²SCAN", "program": "dft", "energy_above_hull_meV_per_atom": 3, "magnetic_order": "none"}, "notes_on_the_results": {"notes": ["The free electrons' plasma energy is 3.48 eV (4.1 across c and 1.9 along c). The plasmon is given for light polarised across c, where the crystal conducts best. That polarisation's ε₁ first rises through zero at 0.61 eV, but with an ε₂ of 28 that is too damped to count as a plasmon. The lowest zero that is sharp, or has little loss, is the plasmon at 18.76 eV.", "Up to 8 eV, the mean ε₂ of the transitions between bands has a local peak of 41 at 1.4 eV. For light polarised across c, the ε₂ of the transitions between bands is already over 1 at 0.3 eV, the lowest energy that is looked at, so no onset is given. A clear window, in which it stays under 1 just above the plasmon, is looked for only where the plasmon lies under 5 eV.", "At 633 nm, depending on the polarisation, it reflects 58% across c and 60% along c, a contrast of 2 points.", "The absorption of a small sphere of it in water has no strong, clear peak between 0.5 and 5 eV, but rises to 40 μm² per μm³ by 5 eV. The sphere's plasmon needs ε₁ near −3.5 and a small ε₂.", "From 0.35 eV to 0.44 eV the crystal is hyperbolic: ε₁ is negative for one polarisation and positive for another, and in both larger in size than ε₂. The loss matters least at 0.40 eV, where ε is −54 + 45i across c and 33 + 28i along c. Its lower end is set by the positive ε₁, and just beyond it ε is 28 + 29i along c. Its upper end is set by the negative ε₁, and just beyond it ε is −35 + 36i across c."]}, "run_times": {"this_property": ["r²SCAN single point with independent-particle optics (8 atoms, 486 k-points, 49 empty bands, k·p interpolation between the k-points): 16 min on 4 vCPUs (AMD EPYC)."]}}